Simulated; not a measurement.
{"formula": "Ti2Ni2AlSb", "space_group": "I-42d", "property": "Seebeck coefficient against doping and temperature", "of": {"carriers": "electrons"}, "method": {"name": "Boltzmann equation at a constant relaxation time, on r²SCAN's bands with spin–orbit coupling", "program": "The DFT code and BoltzTraP2 26.3.1", "known_error": "In our tests on 18 doped crystals with gaps under 1 eV in r²SCAN, it missed 76 measured coefficients by 24 μV/K in the median, and nine in ten by under 100."}, "notes": ["BoltzTraP2 interpolated the bands from 134 k-points that symmetry leaves distinct, and misses further points near the edges by about 2 meV.", "In an intermetallic compound of a transition metal, HSE06 can make the gap far too wide.", "Each mass is that of one parabolic band with as many electrons and the same conductivity or Seebeck coefficient. Those are of the electrons alone, and count the undoped crystal's own among them.", "The values without an axis are for grains of all orientations side by side.", "While one sign of carrier conducts, the coefficient depends on how the relaxation time changes with energy, and not on its length. The second set of values has scattering in proportion to the density of states, which in doped crystals missed measurements by more, nearly always falling short, and sometimes had the wrong sign.", "Doping only moves the Fermi level in the static crystal's bands, which is crude at 10²¹ per cm³. Phonon drag and polarons are left out, and whether the crystal can be so doped or so heated isn't calculated.", "The remaining notes are on the crystal's structure and ground state.", "In an intermetallic compound, boride, carbide or silicide of a transition metal, the gap in r²SCAN can be too wide as well as too narrow."], "caution": "Some of these results are doubtful; see the notes after them.", "values": {"net_doping_per_cm3": [1e+18, 1e+19, 1e+20, 1e+21], "seebeck_coefficient_microvolt_per_K": {"300 K": [-593, -396, -210, -63], "600 K": [-508, -484, -292, -118], "900 K": [-279, -341, -336, -160]}, "seebeck_coefficient_with_scattering_by_density_of_states_microvolt_per_K": {"300 K": [-500, -307, -147, -33], "600 K": [-567, -421, -233, -74], "900 K": [-403, -395, -281, -107]}, "seebeck_coefficient_by_axis_microvolt_per_K": {"a": {"300 K": [-586, -390, -206, -67], "600 K": [-503, -485, -295, -124], "900 K": [-276, -341, -340, -166]}, "c": {"300 K": [-609, -411, -217, -53], "600 K": [-518, -480, -287, -106], "900 K": [-285, -342, -326, -148]}}, "conductivity_over_relaxation_time_1e18_per_ohm_m_s": {"300 K": [0.029, 0.28, 2.8, 25], "600 K": [0.043, 0.26, 2.6, 23], "900 K": [0.46, 0.56, 2.4, 22]}, "conductivity_over_relaxation_time_by_axis_1e18_per_ohm_m_s": {"a": {"300 K": [0.03, 0.29, 2.8, 25], "600 K": [0.044, 0.27, 2.6, 24], "900 K": [0.48, 0.58, 2.5, 23]}, "c": {"300 K": [0.026, 0.27, 2.8, 25], "600 K": [0.041, 0.26, 2.5, 22], "900 K": [0.42, 0.52, 2.3, 19]}}, "undoped_seebeck_coefficient_microvolt_per_K": {"600 K": -326, "900 K": -269}, "undoped_seebeck_coefficient_with_scattering_by_density_of_states_microvolt_per_K": {"600 K": -576, "900 K": -403}, "undoped_seebeck_coefficient_by_axis_microvolt_per_K": {"a": {"600 K": -314, "900 K": -266}, "c": {"600 K": -353, "900 K": -276}}, "undoped_conductivity_over_relaxation_time_1e18_per_ohm_m_s": {"600 K": 0.029, "900 K": 0.45}, "undoped_conductivity_over_relaxation_time_by_axis_1e18_per_ohm_m_s": {"a": {"600 K": 0.03, "900 K": 0.47}, "c": {"600 K": 0.027, "900 K": 0.41}}, "undoped_carriers_of_each_sign_per_cm3": {"600 K": 8.4e+17, "900 K": 1.5e+19}, "fermi_level_above_the_conduction_band_bottom_eV": {"300 K": [-0.1, -0.04, 0.03, 0.16], "600 K": [-0.25, -0.15, -0.03, 0.14], "900 K": [-0.26, -0.23, -0.1, 0.11]}, "conductivity_mass_in_electron_masses": {"300 K": [0.99, 0.99, 1.0, 1.1], "600 K": [1.1, 1.1, 1.1, 1.2], "900 K": [1.2, 1.2, 1.2, 1.3]}, "seebeck_mass_in_electron_masses": {"300 K": [2.2, 2.2, 2.3, 2.1], "600 K": [2.2, 2.2, 2.2, 2.2], "900 K": [2.2, 2.2, 2.2, 2.2]}, "highest_power_factor_over_relaxation_time_1e10_W_per_m_K2_s": {"300 K": 14, "600 K": 34, "900 K": 56}, "doping_at_that_power_factor_per_cm3": {"300 K": 3e+20, "600 K": 6e+20, "900 K": 1e+21}, "seebeck_coefficient_at_that_power_factor_microvolt_per_K": {"300 K": -138, "600 K": -151, "900 K": -160}, "gap_of_these_bands_eV": 0.69}, "structure": {"cell": {"a": 5.797, "c": 11.597}, "sites": [["Ti", "8c", 0, 0, 0.2432], ["Ni", "8d", 0.2422, 0.25, 0.125], ["Al", "4a", 0, 0, 0], ["Sb", "4b", 0, 0, 0.5]], "relaxed_in": "r²SCAN", "starting_structure": "a calculated one from the Open Quantum Materials Database"}, "ground_state": {"method": "r²SCAN", "program": "dft", "energy_above_hull_meV_per_atom": 0, "magnetic_order": "none"}, "notes_on_the_results": {"notes": ["The undoped crystal's own electrons and holes change the coefficient by 10 μV/K or more up to 10¹⁸ per cm³ at 600 K and up to 10¹⁹ at 900 K, and the second set's often at heavier doping and lower temperature too. Those values hang on the gap, and on giving electrons and holes the same relaxation time. HSE06 gives these bands a gap of 0.79 eV.", "The bands have a gap of 0.69 eV, against a gap of 0.69 eV without spin–orbit coupling.", "Within 0.3 eV of their bottom, the conduction bands have minima at Γ (one valley), at the zone-boundary point k = (0, 0, 1) (one valley, shared by 2 bands, 0.03 eV higher) and at a point near k = (0, 0, 0.67) (2 valleys, 0.24 eV higher). Here k is in the reciprocal axes of the conventional cell. Valleys with a barrier of under 15 meV between them count as one.", "The undoped values hang on the gap, and the coefficient above all on the assumption that electrons and holes have the same relaxation time. At 300 K the gap is too wide for the sums to give them.", "The highest power factor is sought among the dopings of 10¹⁷ to 10²¹ per cm³ that give the coefficient the carriers' own sign, and leave the Fermi level within 0.5 eV of the gap. At 900 K it is still rising at one of those limits."]}, "run_times": {"this_property": ["r²SCAN+SOC single point with band energies, 3 runs (12 atoms, 5×5×5 k-mesh): from 19 s (bands at 30 k-points) to 65 s (bands at 109 k-points) on 16 vCPUs, summing to 1.9 min.", "BoltzTraP2, band interpolation and Boltzmann transport (12 atoms, 32 bands, 134 irreducible k-points): 13 s on 4 vCPUs (Intel Xeon).", "BoltzTraP2, band interpolation and search for valleys (12 atoms, 32 bands, 134 irreducible k-points): 3 s on 4 vCPUs (Intel Xeon).", "Together these used 31 vCPU-minutes."]}}